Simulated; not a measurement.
{"formula": "Tl2PdF4", "space_group": "C2/m", "property": "band gap", "method": {"name": "HSE06, without phonons or spin–orbit coupling, but for the values that name the coupling", "program": "dft", "known_error": "We have no test on such crystals, and in our tests on nine compounds of Pd, Pt or Ir without moments, none an oxide, fluoride or chloride, HSE06 missed the measured gap by 0.3 eV on average, either way."}, "notes": ["If this gap lies between the filled and the empty d levels of Pd, excitations within that shell can absorb light far below it.", "HSE06's band edges were sought on its k-mesh, at points where the ground state's bands lie at or near their edges, and where its own levels pointed to a narrower gap. So a place that symmetry doesn't fix is usually taken from those bands, and is only rough.", "The change that spin–orbit coupling makes to the gap is from HSE06 made self-consistent with it.", "In our tests on five halides of Tl or Pb, HSE06's gap with the coupling was 0.4 to 1.0 eV narrower than the measured one.", "Coordinates of k are in the reciprocal axes of the conventional cell."], "values": {"band_gap_eV": 3.35, "gap_type": "indirect", "valence_top_at": "zone-boundary point k = (1, 0, 0.5)", "conduction_bottom_at": "near k = (0, 0.55, 0.5)", "least_direct_gap_eV": 3.63, "least_direct_gap_at": "near k = (1, 0.2, 0.5)", "band_gap_with_spin_orbit_eV": 3.32, "least_direct_gap_with_spin_orbit_eV": 3.59}, "structure": {"cell": {"a": 9.812, "b": 6.047, "c": 4.506, "beta": 85.52}, "sites": [["Tl", "4i", 0.3413, 0, 0.296], ["Pd", "2a", 0, 0, 0], ["F", "8j", 0.1043, 0.2337, 0.1879]], "relaxed_in": "r²SCAN", "starting_structure": "a calculated one, made by putting other elements into a structure from the Materials Project or the Crystallography Open Database and relaxing it with the learned potential PET-OMat"}, "ground_state": {"method": "r²SCAN", "program": "dft", "energy_above_hull_meV_per_atom": 20, "band_gap_eV": 1.88, "band_gap_with_spin_orbit_eV": 1.84, "magnetic_order": "none"}, "run_times": {"this_property": ["HSE06 single point with band energies, 2 runs (7 atoms): 7 s (72 k-points, bands at 5 k-points) and 8 s (36 k-points, bands at 3 k-points) on 16 vCPUs.", "HSE06+SOC single point with band energies (7 atoms, 36 k-points, bands at 3 k-points): 1.7 min on 16 vCPUs (Intel Xeon).", "Together these used 31 vCPU-minutes."]}}